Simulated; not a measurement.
{"formula": "CeCdSn2", "space_group": "P4/mmm", "property": "optical response and colour of a metal", "method": {"name": "r²SCAN", "program": "dft", "known_error": "In our tests on 21 metals, its reflectance near 633 nm missed the measured one by 4 percentage points in the median, but by 19 to 28 in copper, TiN and AuAl₂, and in an earlier test by 38 in VN."}, "notes": ["The spectrum is that of independent particles, without local fields or spin–orbit coupling. The free electrons' damping isn't calculated, but taken as 0.1 eV. The transitions between bands are smeared by 0.1 eV, and their lifetimes, which would smooth peaks and dips, are left out.", "A reflectance is a flat surface's at normal incidence, and the colour is that of its mirror reflection in daylight. They and ε are means over polarisations. The film is free-standing and has that mean ε, and the sunlight is AM1.5G. The sphere is far smaller than the wavelength, and a value for a range is a mean over photon energy.", "These are the figures of the magnetic order that is given, and can change much with that order. The plasma energy and colour can be far off if the moments are false. Correlation, which makes the electrons of a narrow f band heavier, is left out, so the real plasma energies are probably lower. r²SCAN misplaces the f levels of Ce, so the transitions from or to them are unreliable.", "The lowest plasmon is taken as the first energy at which ε₁ rises through zero with an ε₂ under 2, or under 5 if that zero is sharp. The strongest peak of energy loss can lie far higher. Over 8 eV ε₁ often grazes zero, so the plasmon can be many eV wide, and another zero could have counted. Its energy hasn't been tested against measurement.", "The remaining notes are on the crystal's structure and ground state.", "r²SCAN leaves the 4f electron of trivalent Ce at the Fermi level, which can make an insulator a metal. A partly filled 4f shell has several states in r²SCAN, and a calculation can end in one that is up to 0.1 eV per atom above the lowest.", "r²SCAN can give a metal moments that are too large, or that the real one lacks, and can choose the wrong order."], "caution": "The crystal's structure or ground state is in some doubt; see the notes after the results.", "structure": {"cell": {"a": 4.804, "c": 4.475}, "sites": [["Ce", "1a", 0, 0, 0], ["Cd", "1c", 0.5, 0.5, 0], ["Sn", "2e", 0, 0.5, 0.5]], "relaxed_in": "r²SCAN", "starting_structure": "a calculated one from the Open Quantum Materials Database"}, "values": {"unscreened_plasma_energy_of_free_electrons_eV": 5.11, "polarisation_of_plasmon_and_onset": "none, as they are those of the mean ε", "lowest_plasmon_eV": 12.9, "interband_onset_eV": null, "reflectance_percent": {"450 nm": 59, "550 nm": 65, "633 nm": 64, "650 nm": 64}, "permittivity_at_633_nm": {"ε1": -9.3, "ε2": 21}, "interband_ε2": {"0.5 eV": 96, "0.75 eV": 67, "1 eV": 41, "1.25 eV": 29, "1.5 eV": 23, "2 eV": 20, "3 eV": 11, "5 eV": 7.3}, "plasmonic_quality_−ε1/ε2_at_633_nm": 0.44, "colour_CIELAB": {"L*": 84, "a*": -2, "b*": 5, "C*": 5}, "sunlight_absorbed_by_an_opaque_piece_percent": 31, "daylight_through_a_10_nm_film_percent": 23, "width_of_hyperbolic_range_eV": null, "absorption_of_a_small_sphere_in_water_um2_per_um3": {"400 to 700 nm": 17, "700 to 1350 nm": 4.2}, "mean_interband_ε2_from_800_to_2500_nm": 48}, "ground_state": {"method": "r²SCAN", "program": "dft", "energy_above_hull_meV_per_atom": 0, "magnetic_order": "antiferromagnetic", "kind_of_order_is_decided_in_this_method": false}, "notes_on_the_results": {"notes": ["The DFT code found the electrons' ground state again for the spectrum, with its own PAW datasets, at the structure that an earlier build had relaxed. The spectrum's ε₁ includes, at each photon energy, the part from the empty bands above those that are summed, and from the atoms' cores where their datasets allow that.", "The free electrons' plasma energy is 5.11 eV (5.1 across c and 5.2 along c). With the transitions between bands, the lowest plasmon lies at 12.90 eV, where the mean ε₁ rises through zero and ε₂, with the free electrons' part, is 0.46.", "The mean ε₂ of the transitions between bands is already over 1 at 0.3 eV, the lowest energy that is looked at, so no onset is given. A clear window, in which it stays under 1 just above the plasmon, is looked for only where the plasmon lies under 5 eV.", "At 633 nm, depending on the polarisation, it reflects 67% across c and 59% along c, a contrast of 8 points.", "The absorption of a small sphere of it in water has no strong, clear peak between 0.5 and 5 eV, but rises to 73 μm² per μm³ by 5 eV. The sphere's plasmon needs ε₁ near −3.5 and a small ε₂.", "Between 0.3 and 8 eV, ε₁ has opposite signs for two polarisations over no range that is 0.05 eV wide, so it isn't hyperbolic.", "The order of its spins splits polarisations that the structure makes alike, so its contrast between polarisations and any hyperbolic range may owe something to that order, and aren't given as values.", "The remaining notes are on the crystal's structure and ground state.", "The magnetic order is undecided, since the lowest states are too close to rank with confidence."]}, "run_times": {"this_property": ["r²SCAN single point with independent-particle optics (8 atoms, 1,000 k-points, 84 empty bands, k·p interpolation between the k-points, spin-polarised): 86 s on 16 vCPUs (Intel Xeon)."]}}